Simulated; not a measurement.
{"subject": "3C-SiC with Zn on 6.25% of the C sites (3.0×10²¹ cm⁻³)", "series": ["Dopants on 6.25% of the C sites of 3C-SiC (3.0×10²¹ cm⁻³)", "Zn on C in 3C-SiC"], "host": {"name": "3C-SiC", "space_group": "F-43m", "conventional_vectors_ang": {"a": [4.357, 0.0, 0.0], "b": [0.0, 0.0, 4.357], "c": [0.0, -4.357, 0.0]}, "about": "Its lattice was relaxed beforehand in our DFT code, with r²SCAN.", "conduction_edge_at": "X", "valence_edge_at": "Γ"}, "cell": {"about": "One neutral dopant in a periodic cell with the undoped lattice, so the dopants form an ordered array, all of them substitutional, with no pairs, clusters or compensating defects. It doesn't show whether so much can be dissolved, or how much of it would be active in a real sample. In particular, one neutral dopant can't form a negative DX centre by taking another's electron.", "formula": "Si16C15Zn", "nearest_dopants_apart_ang": 7.5, "vectors_ang": [[-4.357, 4.357, 4.357], [4.357, -4.357, 4.357], [4.357, 4.357, -4.357]]}, "structure": {"method": "r²SCAN in VASP 6.6.1 (our patched build), on a k-mesh of 4×4×4, shifted off Γ, with our own optimiser. PBEsol first relaxed 6 starts with no symmetry in a cell of 64 atoms: the dopant on its site, with its neighbours moved out or in, with a bond broken in either of two ways, and shaken. r²SCAN then relaxed the lowest few there, each with the symmetry that it nearly had, and the best once more with no symmetry and a bond stretched. The lowest, and up to three others that might be lower at this concentration, were then relaxed in this cell. A form with less symmetry is taken only if it's lower by about 0.03 eV. In r²SCAN, a dopant whose valence differs from the replaced atom's began with a moment, and unless one is given lost it, or was lower without it. A hybrid's own relaxation, which wasn't run, might trap a carrier that this leaves free.", "site": "C site, beside 4 Si", "point_group": "-43m", "keeps_the_site's_symmetry": true, "dopant's_move_ang": 0.0, "bonds_ang": ["Si 2.154", "Si 2.154", "Si 2.154", "Si 2.154"], "moment_bohr_magnetons": 2.0, "the_replaced_atom's_bonds_ang": ["Si 1.887", "Si 1.887", "Si 1.887", "Si 1.887"], "atoms_near_the_dopant_ang": ["Zn 0.000 0.000 0.000", "Si -1.244 1.244 1.244", "Si -1.244 -1.244 -1.244", "Si 1.244 1.244 -1.244", "Si 1.244 -1.244 1.244", "C -0.003 -2.223 2.223", "C -0.003 2.223 -2.223", "C -2.223 -0.003 2.223", "C 2.223 2.223 0.003", "C 2.223 0.003 2.223", "C -2.223 2.223 -0.003", "C 0.003 2.223 2.223", "C 0.003 -2.223 -2.223", "C 2.223 -0.003 -2.223", "C 2.223 -2.223 -0.003", "C -2.223 0.003 -2.223", "C -2.223 -2.223 0.003", "Si -1.068 -1.068 3.268", "Si 3.268 1.069 1.069", "Si -1.068 3.268 -1.068", "Si 1.068 -3.268 -1.068", "Si 1.068 3.268 1.068", "Si 1.068 1.069 3.268", "Si 1.068 -1.068 -3.268", "Si -1.069 -3.268 1.069", "Si 3.268 -1.068 -1.068", "Si -1.069 1.069 -3.268", "Si -3.268 1.069 -1.068", "Si -3.268 -1.068 1.069"]}, "lattice_strain": {"method": "r²SCAN in VASP 6.6.1 (our patched build): the doped cell's stress, less the undoped cell's and corrected for the plane waves' cutoff and the forces left on its atoms, over the host's stiffness. This is the strain that would free the cell, to first order, averaged over the dopant's orientations. It includes the free carriers' own effect. The bands below are at the undoped lattice, and the gap's further change is the undoped host's under this strain, in r²SCAN.", "known_error": "Against measured lattices, for 17 dopants in Si, Ge, diamond, GaAs, GaSb and two oxides, the median error in the strain over the dopants' density was 0.25 Å³, or 9%, with every sign right, which passed our check. In those oxides, Nb's in SrTiO₃ was 1% too large, and Sn's in In₂O₃ 37% too small. It has no layered host.", "mean_linear_strain_percent": 1.52, "linear_strain_over_the_dopants'_density_ang3": 5.03, "gap's_further_change_eV": 0.03}, "bands": {"method": "Each method is a self-consistent run in VASP 6.6.1 (our patched build) on the structure above, with a Gaussian smearing of 0.08 eV and no spin–orbit coupling. Our own script unfolds its orbitals by projecting them on the host's Bloch states. A doped cell's band edge is where most of the weight of the host's edge state has gone, so the dopant's own states may lie in the gap beyond it. Where the dopant splits degenerate states, an edge or valley is the mean of those that fold onto one k-point of the cell. Changes are from the same cell with no dopant, and an edge's own shift is against the mean potential at the cores of the host's atoms beyond the dopant's neighbours. A share on an atom is that of the weight within all the atoms' spheres. Carriers count as free where over half of their orbital (or 35%, if that gives a whole number of them) lies on the host's few states nearest the edge, or nearly all on its nearest dozen, and the edge itself holds some. Two filled orbitals that share one such state evenly count as one. The plane waves reach 430 eV, with the PAW files C_GW, Si_GW and Zn_GW. Levels are from the doped cell's valence edge, and their ranges are over the k-points that were run. The dopant's own are the states with over a quarter of their weight on it, within the energies that were looked at. For these levels, an edge that isn't well defined is taken as the undoped cell's, aligned by the potential at the cores, or, in a cell with no free carriers or partly filled band, as its lowest empty level, if that is higher.", "known_error": "Which of a dopant's carriers are bound, and its own levels, weren't checked against measurements, and one dopant in a cell can't be a mixture of charge states. Mo on 6.25% of In₂O₃'s In sites has no free electrons here in HSE06, though measured Mo-doped films have 2 to 5×10²⁰ cm⁻³. In our tests on F in ZnO and Al in Si, a cutoff of 620 eV with finer grids moved the meta-GGAs' change of gap, Fermi level and mass by at most 1%. For Al in 54 atoms of Si, a finer k-mesh moved HSE06's by 3%, 1% and under 1%. The array's shape matters. For 147 dopants in two shapes of cell, scaled to one concentration, r²SCAN's change of gap differed by a median of 0.012 eV (28% of it), and for one in ten by over 0.04 eV, or more than its own size.", "HSE06, a screened hybrid": {"k_mesh": "3×3×3, through Γ", "spin": "It was started with a moment, and the array's moments are all parallel. An edge's level is the two spins' mean.", "outcome": "It gives no free carriers to the host's bands. The Fermi level lies in a partly filled band of the dopant's own making.", "moment_bohr_magnetons": {"cell": 2.07, "in_the_dopant's_sphere": 0.41, "in_its_neighbours'": 0.44}, "undoped_gap_eV": 2.223, "conduction_edge": {"shift_eV": 0.15, "weight_kept_percent": 91, "on_the_dopant_percent": 6.5, "split_in_the_minority_spin_between": [{"shift_eV": -0.147, "weight_percent": 28}, {"shift_eV": 0.339, "weight_percent": 63}], "minority_spin_over_majority_eV": 0.08}, "valence_edge": {"note": "It isn't well defined, since the dopant spreads its weight over levels that lie well apart.", "split_in_the_majority_spin_between": [{"shift_eV": -0.553, "weight_percent": 64}, {"shift_eV": 1.671, "weight_percent": 29}]}, "impurity_bands_in_the_gap": [{"spin": "majority", "range_at_its_few_k_points_eV": [0.76, 1.67], "on_the_dopant_percent": 27, "on_its_neighbours_percent": 29, "can_hold_electrons": 3}, {"spin": "minority", "mean_eV": 1.99, "range_eV": [1.79, 2.23], "filled_percent": 76, "on_the_dopant_percent": 26, "on_its_neighbours_percent": 31, "can_hold_electrons": 1}, {"spin": "minority", "mean_eV": 2.25, "range_eV": [1.94, 2.56], "filled_percent": 17, "on_the_dopant_percent": 28, "on_its_neighbours_percent": 31, "can_hold_electrons": 1}], "dopant's_own_levels": [{"shell": "p", "spin": "majority", "range_at_its_few_k_points_eV": [0.87, 1.2], "on_the_dopant_percent": 28}, {"shell": "p", "spin": "minority", "range_at_its_few_k_points_eV": [2.21, 2.26], "on_the_dopant_percent": 28}], "energies_looked_at_eV": [-1.4, 5.9], "notes": ["Its k-mesh is too coarse to give a wide band's mean level or filling, and may part one such band into several entries."]}, "r²SCAN, a meta-GGA": {"k_mesh": "6×6×6, shifted off Γ", "spin": "It was started with a moment, and the array's moments are all parallel. An edge's level is the two spins' mean.", "outcome": "It gives no free carriers to the host's bands. The Fermi level lies in a partly filled band of the dopant's own making.", "moment_bohr_magnetons": {"cell": 2.0, "in_the_dopant's_sphere": 0.38, "in_its_neighbours'": 0.4}, "undoped_gap_eV": 1.72, "conduction_edge": {"shift_eV": 0.172, "weight_kept_percent": 91, "on_the_dopant_percent": 6.6, "split_in_the_minority_spin_between": [{"shift_eV": -0.119, "weight_percent": 28}, {"shift_eV": 0.356, "weight_percent": 63}], "minority_spin_over_majority_eV": 0.074}, "valence_edge": {"note": "It isn't well defined, since the dopant spreads its weight over levels that lie well apart.", "split_in_the_majority_spin_between": [{"shift_eV": -0.533, "weight_percent": 64}, {"shift_eV": 1.621, "weight_percent": 29}]}, "impurity_bands_in_the_gap": [{"spin": "majority", "mean_eV": 0.92, "range_eV": [0.72, 1.51], "filled_percent": 100, "on_the_dopant_percent": 29, "on_its_neighbours_percent": 30, "can_hold_electrons": 1}, {"spin": "majority", "mean_eV": 1.24, "range_eV": [0.88, 1.62], "filled_percent": 100, "on_the_dopant_percent": 28, "on_its_neighbours_percent": 27, "can_hold_electrons": 2}, {"spin": "minority", "mean_eV": 1.55, "range_eV": [1.37, 2.01], "filled_percent": 84, "on_the_dopant_percent": 28, "on_its_neighbours_percent": 31, "can_hold_electrons": 1}, {"spin": "minority", "mean_eV": 1.83, "range_eV": [1.51, 2.12], "filled_percent": 16, "on_the_dopant_percent": 28, "on_its_neighbours_percent": 30, "can_hold_electrons": 1}], "dopant's_own_levels": [{"shell": "p", "lies": "in the gap", "spin": "majority", "mean_eV": 1.09, "range_eV": [0.72, 1.54], "filled_percent": 100, "on_the_dopant_percent": 29}, {"shell": "p", "lies": "in the gap", "spin": "minority", "mean_eV": 1.68, "range_eV": [1.37, 2.12], "filled_percent": 50, "on_the_dopant_percent": 28}, {"shell": "p", "lies": "in the conduction band", "spin": "minority", "mean_eV": 1.95, "range_eV": [1.77, 2.22], "filled_percent": 0, "on_the_dopant_percent": 27}], "energies_looked_at_eV": [-1.3, 5.4]}, "TASK, a meta-GGA made for band gaps": {"k_mesh": "6×6×6, shifted off Γ", "spin": "It was started with a moment, and the array's moments are all parallel. An edge's level is the two spins' mean.", "outcome": "It gives no free carriers to the host's bands. The Fermi level lies in a partly filled band of the dopant's own making.", "moment_bohr_magnetons": {"cell": 2.0, "in_the_dopant's_sphere": 0.41, "in_its_neighbours'": 0.42}, "undoped_gap_eV": 1.99, "conduction_edge": {"note": "It isn't well defined, since the dopant spreads its weight over levels that lie well apart.", "split_in_the_minority_spin_between": [{"shift_eV": -0.193, "weight_percent": 28}, {"shift_eV": 0.391, "weight_percent": 63}]}, "valence_edge": {"note": "It isn't well defined, since the dopant spreads its weight over levels that lie well apart.", "split_in_the_majority_spin_between": [{"shift_eV": -0.563, "weight_percent": 64}, {"shift_eV": 1.751, "weight_percent": 30}]}, "impurity_bands_in_the_gap": [{"spin": "majority", "mean_eV": 1.01, "range_eV": [0.8, 1.69], "filled_percent": 100, "on_the_dopant_percent": 30, "on_its_neighbours_percent": 30, "can_hold_electrons": 1}, {"spin": "majority", "mean_eV": 1.35, "range_eV": [0.95, 1.75], "filled_percent": 100, "on_the_dopant_percent": 29, "on_its_neighbours_percent": 27, "can_hold_electrons": 2}, {"spin": "minority", "mean_eV": 1.7, "range_eV": [1.51, 2.17], "filled_percent": 84, "on_the_dopant_percent": 29, "on_its_neighbours_percent": 30, "can_hold_electrons": 1}], "dopant's_own_levels": [{"shell": "p", "lies": "in the gap", "spin": "majority", "mean_eV": 1.22, "range_eV": [0.8, 1.66], "filled_percent": 100, "on_the_dopant_percent": 29}, {"shell": "p", "lies": "in the gap", "spin": "minority", "mean_eV": 1.84, "range_eV": [1.51, 2.31], "filled_percent": 51, "on_the_dopant_percent": 30}, {"shell": "p", "lies": "in the conduction band", "spin": "minority", "mean_eV": 2.13, "range_eV": [1.93, 2.4], "filled_percent": 0, "on_the_dopant_percent": 29}], "energies_looked_at_eV": [-1.4, 5.5]}, "LAK, a meta-GGA made for gaps and bonding": {"k_mesh": "6×6×6, shifted off Γ", "spin": "It was started with a moment, and the array's moments are all parallel. An edge's level is the two spins' mean.", "outcome": "It gives no free carriers to the host's bands. The Fermi level lies in a partly filled band of the dopant's own making.", "moment_bohr_magnetons": {"cell": 2.0, "in_the_dopant's_sphere": 0.43, "in_its_neighbours'": 0.4}, "undoped_gap_eV": 2.134, "conduction_edge": {"note": "It isn't well defined, since the dopant spreads its weight over levels that lie well apart.", "split_in_the_minority_spin_between": [{"shift_eV": -0.256, "weight_percent": 28}, {"shift_eV": 0.338, "weight_percent": 63}]}, "valence_edge": {"note": "It isn't well defined, since the dopant spreads its weight over levels that lie well apart.", "split_in_the_majority_spin_between": [{"shift_eV": -0.538, "weight_percent": 64}, {"shift_eV": 1.668, "weight_percent": 29}]}, "impurity_bands_in_the_gap": [{"spin": "majority", "mean_eV": 1.19, "range_eV": [0.8, 1.67], "filled_percent": 100, "on_the_dopant_percent": 29, "on_its_neighbours_percent": 28, "can_hold_electrons": 3}, {"spin": "minority", "mean_eV": 1.75, "range_eV": [1.57, 2.19], "filled_percent": 84, "on_the_dopant_percent": 28, "on_its_neighbours_percent": 32, "can_hold_electrons": 1}, {"spin": "minority", "mean_eV": 2.03, "range_eV": [1.71, 2.47], "filled_percent": 16, "on_the_dopant_percent": 29, "on_its_neighbours_percent": 31, "can_hold_electrons": 1}], "dopant's_own_levels": [{"shell": "p", "lies": "in the gap", "spin": "majority", "mean_eV": 1.18, "range_eV": [0.8, 1.58], "filled_percent": 100, "on_the_dopant_percent": 29}, {"shell": "p", "lies": "in the gap", "spin": "minority", "mean_eV": 1.88, "range_eV": [1.57, 2.33], "filled_percent": 50, "on_the_dopant_percent": 29}, {"shell": "p", "lies": "in the conduction band", "spin": "minority", "mean_eV": 2.15, "range_eV": [1.98, 2.4], "filled_percent": 0, "on_the_dopant_percent": 28}], "energies_looked_at_eV": [-1.3, 5.6]}, "agreement": "The methods agree on the number of free carriers."}, "run_times": ["PBEsol relaxation of a doped cell in VASP, 6 runs (64 atoms): 111 to 186 s each on 8 vCPUs (AMD EPYC, Intel Xeon).", "r²SCAN relaxation of a doped cell in VASP (64 atoms): 312 s on 16 vCPUs (AMD EPYC).", "r²SCAN relaxation of a doped cell in VASP (64 atoms): 1,807 s on 32 vCPUs (AMD EPYC).", "r²SCAN relaxation of a doped cell in VASP (32 atoms): 653 s on 8 vCPUs (Intel Xeon).", "r²SCAN stress of the doped cell in VASP (32 atoms): 552 s on 8 vCPUs (AMD EPYC).", "r²SCAN stress of the undoped cell in VASP (32 atoms): 257 s on 8 vCPUs (AMD EPYC).", "r²SCAN bands of the doped cell in VASP (32 atoms): 229 s on 16 vCPUs (Intel Xeon).", "r²SCAN bands of the undoped cell in VASP (32 atoms): 276 s on 8 vCPUs (AMD EPYC).", "TASK bands of the doped cell in VASP (32 atoms): 291 s on 16 vCPUs (Intel Xeon).", "TASK bands of the undoped cell in VASP (32 atoms): 304 s on 8 vCPUs (AMD EPYC).", "LAK bands of the doped cell in VASP (32 atoms): 246 s on 16 vCPUs (Intel Xeon).", "LAK bands of the undoped cell in VASP (32 atoms): 337 s on 8 vCPUs (AMD EPYC).", "HSE06 bands of the doped cell in VASP (32 atoms): 1,539 s on 32 vCPUs (AMD EPYC).", "HSE06 bands of the undoped cell in VASP (32 atoms): 703 s on 32 vCPUs (AMD EPYC)."]}